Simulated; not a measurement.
{"formula": "Sr2Co2O5", "space_group": "Cc", "property": "relaxed structure and ground state", "method": {"name": "r²SCAN", "program": "VASP 6.6.1", "in_general": "The crystal is relaxed with density functional theory in VASP, a plane-wave PAW code, using r²SCAN, a meta-GGA functional, with spin. DFT starts from a learned potential's guess (PET-MAD or PET-OMat) where that lies near the starting structure, and from the starting structure too where the guess goes far. A few collinear magnetic orders are tried wherever a moment survives, and the relaxation keeps the starting symmetry unless such an order lowers it. All this is at 0 K, for perfectly ordered crystals, without zero-point energy, spin–orbit coupling, a Hubbard U or long-range dispersion forces. VASP gives the energies, forces and stresses, and our own optimiser moves the atoms and the cell, with the stress corrected for the finite cutoff."}, "structure": {"cell": {"a": 16.647, "b": 5.579, "c": 5.454, "beta": 108.98}, "sites": [["Sr", "4a", 0, 0.2391, 0], ["Sr", "4a", 0.2229, 0.2599, 0.2213], ["Co", "4a", 0.118, 0.2511, 0.6206], ["Co", "4a", 0.3606, 0.1915, 0.8291], ["O", "4a", 0.105, 0.4867, 0.8407], ["O", "4a", 0.118, 0.0171, 0.3822], ["O", "4a", 0.2503, 0.2889, 0.761], ["O", "4a", 0.3604, 0.1123, 0.4903], ["O", "4a", 0.4663, 0.2986, 0.9854]], "relaxed_in": "r²SCAN", "starting_structure": "a measured one from the Crystallography Open Database", "before_relaxation": {"space_group": "Ima2", "cell": {"a": 15.778, "b": 5.574, "c": 5.47}, "sites": [["Sr", "8c", 0.1116, 0.0102, 0], ["Co", "4a", 0, 0, 0.496], ["Co", "4b", 0.25, 0.563, 0.02], ["O", "4b", 0.25, 0.6284, 0.372], ["O", "8c", 0.0055, 0.7456, 0.249], ["O", "8c", 0.1425, 0.0376, 0.504]]}}, "values": {"volume_Å3_per_atom": 13.31, "density_g_per_cm3": 5.17, "formation_energy_eV_per_atom": -2.114, "cohesive_energy_eV_per_atom": 5.11, "band_gap_eV": 0.64, "least_direct_gap_eV": 0.7, "magnetic_order": "antiferromagnetic", "net_spin_moment_μB_per_formula_unit": 0.0, "largest_atomic_spin_moment_μB": 2.71}, "measured": ["Measured at an unlisted temperature, in space group Ima2: a = 15.778 Å, b = 5.574 Å and c = 5.470 Å (Solid State Sciences 10, 1924, 2008; COD 1528661). The relaxed volume is 0.4% smaller. The relaxed crystal is less symmetric than the measured one: its cell's shape differs by strains of up to 0.2%, and its atoms are displaced by up to 0.14 Å."], "notes_on_the_results": {"notes": ["Relaxed Sr₂Co₂O₅: space group Cc, 18 atoms in the primitive cell, 13.31 Å³ per atom, 5.17 g/cm³", "The crystal began in space group Ima2 with 18 atoms in the primitive cell, and lost some of that symmetry.", "Neighbours: Sr1 and Sr2 have 9 O at 2.43 to 3.17 Å [1 more O at 3.61 to 3.64 Å]. Co1 has 6 O (2 at 1.84, 3 at 2.07 to 2.09 and 1 at 2.41 Å, the nearest two 174° apart) [CoO₆ octahedron, uneven bonds, angles 84 to 95°]. Co2 has 4 O at 1.79 to 1.91 Å [CoO₄, with angles of 101 to 140°]. O1 and O2 have 2 Co (1 at 1.84 and 1 at 2.07 Å) (168 to 179° apart) and 4 Sr at 2.58 to 2.67 Å. O3 has 2 Co at 1.83 and 2.09 Å (155° apart) and 4 Sr at 2.55 to 3.09 Å. O4 has 2 Co at 1.90 and 1.91 Å (131° apart) and 2 Sr at 2.43 and 2.45 Å. O5 has 2 Co at 1.79 and 2.41 Å and 4 Sr at 2.52 to 3.17 Å. The shortest Sr–Co distance is 3.17 Å, Co–Co 3.46 Å and Sr–Sr 3.51 Å.", "Formation energy: −2.114 eV per atom, from fcc Sr (space group Fm-3m, ferromagnetic in r²SCAN, unlike the real metal; the moments lower it by about 8 meV per atom), ferromagnetic fcc Co (space group Fm-3m, lower in r²SCAN than its usual form) and O₂ molecules.", "Magnetism: antiferromagnetic, with no net moment. Spins are opposed in all of the Co2–Co2 pairs at 3.46 Å and in all of the Co1–Co2 pairs at 3.84 Å. The spins form (001) layers 1.1 to 1.5 Å apart, two up and two down. The pairs that O bridges at over 140° are Co–O–Co at 3.84 to 3.91 Å (155 to 179°), all opposed; and Co–O–Co at 4.07 Å (152°), all parallel. The moments within atomic spheres, whose radii are about 0.4 of each atom's shortest bond and so grow with it, are Co1 ±2.71, Co2 ±2.62, O2 ±0.15, O1 ±0.16, O3 ±0.13, O5 ±0.31 μB.", "This is the lowest state found from 17 collinear starts. On one structure close to the final one, rougher runs with fewer k-points give the states these energies in meV per Co, by the share of Co–Co pairs that are opposed: all at 3.46 Å, all at 3.90 Å and all at 3.95 Å, −102; none at 3.46 Å, none at 3.90 Å and all at 3.95 Å, −69; this order (all at 3.46 Å, all at 3.90 Å and half at 3.95 Å), −66; half at 3.46 Å, half at 3.90 Å and all at 3.95 Å, −55; parallel, 0. With each relaxed and with the full k-points, this state lies 96 meV per Co below parallel spins. The order that is lowest in the list ends 23 meV per Co above this one. The list leaves out further states, from −21 up. In the list, the states at −69, −55 and 0 are metals.", "Band gap (r²SCAN): 0.64 eV, indirect, from a point near k = (0.68, 0.29, −0.17) to a point near k = (1.12, 0.31, −0.27). The least direct gap is 0.70 eV, at the zone-boundary point k = (0.5, 0.5, 0). Here k is in the reciprocal axes of the conventional cell."]}, "run_times": {"this_calculation": ["VASP, r²SCAN single point, 6 runs (18 atoms, light settings): from 17 min (24 k-points, spin-polarised) to 2.5 h (64 k-points, spin-polarised) on 4 vCPUs, summing to 4.5 h.", "VASP, r²SCAN single point, 19 runs (spin-polarised): from 3.5 min (18 atoms, 64 k-points, light settings) to 2.2 h (36 atoms, 32 k-points, light settings) on 16 vCPUs, summing to 9.1 h.", "The learned potential PET-OMat, finite-difference Hessian to precondition DFT's relaxation, 4 runs: from 9 s (18 atoms) to 12 s (36 atoms) on 4 vCPUs, summing to 40 s.", "VASP, r²SCAN relaxation, 4 runs (spin-polarised): from 68 min (18 atoms, 36 k-points, 6 steps) to 2.5 h (36 atoms, 18 k-points, 7 steps) on 16 vCPUs (AMD EPYC), summing to 6.5 h.", "VASP, r²SCAN single point with band energies (18 atoms, 90 k-points, bands at 382 k-points, spin-polarised): 50 min on 32 vCPUs (AMD EPYC).", "Together these used 294 vCPU-hours."]}}